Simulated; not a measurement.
{"formula": "Ti2TeSe3", "space_group": "C2/m", "property": "one free layer's structure and bands, and the energy to peel it off the crystal", "method": {"name": "r²SCAN+rVV10", "program": "dft", "known_error": "In our tests its exfoliation energies lay within the wide scatter of measurements for three crystals and 35% under the one measurement for a fourth, and of gapless layers only graphene has been compared, whose work function it put 0.3 eV too low."}, "notes": ["The layer's values leave out spin–orbit coupling.", "The shortest contact between the crystal's layers is Te–Se.", "The layer was relaxed with about 14 Å of vacuum between its images, keeping its symmetry, and wasn't tested for distortions or unstable vibrations. Its cell is converged to about 0.3% by its stress, with any steps made between relaxations in fixed cells.", "The space group and the ground state are the bulk crystal's, as are the sizes of the errors in the later notes, though their warnings about the method hold for the layer too."], "caution": "Some of these results are doubtful; see the notes after them.", "structure": {"free_layer": {"layer_group_in_its_standard_setting": "p2_1/m11", "cell": {"a": 3.578, "b": 12.488, "gamma": 90.0}, "columns": ["element", "x", "y", "height_Å"], "atoms": [["Ti", 0.75, 0.1229, -0.007], ["Ti", 0.75, 0.6206, -0.003], ["Ti", 0.25, 0.3794, 0.003], ["Ti", 0.25, 0.8771, 0.007], ["Te", 0.75, 0.7904, -1.836], ["Te", 0.25, 0.2096, 1.836], ["Se", 0.25, 0.5398, -1.527], ["Se", 0.25, 0.0448, -1.481], ["Se", 0.75, 0.291, -1.44], ["Se", 0.25, 0.709, 1.44], ["Se", 0.75, 0.9552, 1.481], ["Se", 0.75, 0.4602, 1.527]], "relaxed_in": "r²SCAN+rVV10"}, "bulk_crystal": {"cell": {"a": 14.067, "b": 3.584, "c": 12.494, "beta": 116.06}, "sites": [["Ti", "4i", 0.2457, 0, 0.1202], ["Ti", "4i", 0.2537, 0, 0.6227], ["Te", "4i", 0.1101, 0, 0.7213], ["Se", "4i", 0.1315, 0, 0.2319], ["Se", "4i", 0.3695, 0, 0.017], ["Se", "4i", 0.3688, 0, 0.5157]], "relaxed_in": "r²SCAN+rVV10", "starting_structure": "a calculated one from the Alexandria database"}}, "values": {"exfoliation_energy_meV_per_Å2": 20.7, "exfoliation_energy_meV_per_atom": 77, "layer_band_gap_eV": 0.0, "layer_states_at_fermi_level_per_eV_per_atom": 0.3, "layer_band_overlap_eV": 0.25, "layer_work_function_eV": 5.23, "layer_magnetic_order": "none", "layer_thickness_between_outermost_nuclei_Å": 3.67, "layer_strain_when_freed_percent": {"least": -0.2, "greatest": 0.0}, "layer_spacing_in_the_crystal_Å": 6.32, "shortest_contact_between_layers_Å": 3.69}, "ground_state": {"method": "r²SCAN+rVV10", "program": "dft", "energy_above_hull_meV_per_atom": 5, "magnetic_order": "none"}, "notes_on_the_results": {"notes": ["The layer's bands overlap only slightly, and the method makes gaps too narrow, so the real layer may have one."]}, "run_times": {"this_property": ["r²SCAN+rVV10 single point, 13 runs (12 atoms): from 10 s (80 k-points, cell with vacuum) to 98 s (880 k-points) on 16 vCPUs, summing to 8.6 min.", "r²SCAN+rVV10 relaxation in a fixed cell, 4 runs (12 atoms, 80 k-points, cell with vacuum): from 17 s to 21 s (both of those: 5 steps) on 16 vCPUs (AMD EPYC), summing to 79 s.", "r²SCAN+rVV10 single point with band energies, 3 runs (12 atoms, 80 k-points, cell with vacuum): from 17 s (bands at 32 k-points) to 21 s (bands at 116 k-points) on 16 vCPUs (AMD EPYC), summing to 57 s.", "Together these used 2.9 vCPU-hours."]}}